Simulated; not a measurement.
{"series": "Core levels of the products of the adsorption of the compounds MF6 on bare hexagonal La₂O₃(0001)", "what_changes": "the central atom M", "about": "These values are gathered from the members' own records, and the series may have further members that aren't given here. A pair of members is compared in the methods that have both. The methods disagree on it if two put it in opposite orders, each by more than any stated margin, and it's otherwise too close to tell if one is within that margin. Signs are counted likewise. A percentage is null where the mean size is within the margin. Agreement between methods doesn't show that they're right.", "quantities": [{"quantity": "F 1s binding energy from the clean face's vacuum level, in eV", "methods_and_checks": ["Plane-wave PAW DFT in VASP 6.6.1, as the difference of total energies with and without a core hole, corrected on a surface for the hole's periodic images. Each functional takes the same structure, which r²SCAN+rVV10 in our DFT code relaxed, mostly from a learned potential's proposal. Each element's binding energies are tied to one measured line, so the functionals' agreement on their size shows little, and it's their changes between members that test them. The runs have a frozen core, and on our test molecules r²SCAN's 2p shifts of Al, Si, P and S were on average 6 to 7% larger than all-electron PySCF's, by up to 0.6 eV, and some metals' were off by as large a share or more. A small shift whose initial- and final-state parts nearly cancel can be off by a larger one. A member with unlike atoms of an element gives the sort that its note names. Unless the quantity names an element, that atom can be of another element from one member to the next, as the one that binds comes first. Outside metals each face has its own zero, its vacuum level, so a change of binding energy between faces includes that of their potentials, and spectra wouldn't show it as it stands. Members can differ in their site and coverage, and their own records have the known errors."], "members": [{"member": "SF6", "note": "1s of F, bonded to 3 La of the surface; its own record has a doubt; its sort is unchecked against measurements. Its energy was slow to settle, as La₂O₃'s is without a hole too.", "r²SCAN": 688.16, "HSE06": 688.07, "PBEsol": 688.2}, {"member": "MoF6", "note": "1s of F, bonded to 4 La of the surface; its own record has a doubt; its sort is unchecked against measurements. Its energy was slow to settle, as La₂O₃'s is without a hole too.", "r²SCAN": 689.2, "HSE06": 689.19, "PBEsol": 689.18}], "agreement": {"margin": 0.1, "all methods": {"on_each_member's_sign": {"agree": 2, "disagree": 0}, "on_each_pair's_order": {"agree": 1, "disagree": 0}}, "HSE06 against r²SCAN": {"on_each_member's_sign": {"agree": 2, "disagree": 0}, "on_each_pair's_order": {"agree": 1, "disagree": 0}, "mean_difference": -0.05, "mean_absolute_difference_as_percent_of_the_mean_size": 0.0, "mean_absolute_difference_in_changes_between_members_as_percent_of_their_mean_size": 7.7}, "PBEsol against r²SCAN": {"on_each_member's_sign": {"agree": 2, "disagree": 0}, "on_each_pair's_order": {"agree": 1, "disagree": 0}, "mean_difference": 0.01, "mean_absolute_difference_as_percent_of_the_mean_size": 0.0, "mean_absolute_difference_in_changes_between_members_as_percent_of_their_mean_size": 5.8}}}, {"quantity": "shift from the substrate's own line, of a surface atom that the species has changed, in eV", "methods_and_checks": ["Plane-wave PAW DFT in VASP 6.6.1, as the difference of total energies with and without a core hole, corrected on a surface for the hole's periodic images. Each functional takes the same structure, which r²SCAN+rVV10 in our DFT code relaxed, mostly from a learned potential's proposal. Each element's binding energies are tied to one measured line, so the functionals' agreement on their size shows little, and it's their changes between members that test them. The runs have a frozen core, and on our test molecules r²SCAN's 2p shifts of Al, Si, P and S were on average 6 to 7% larger than all-electron PySCF's, by up to 0.6 eV, and some metals' were off by as large a share or more. A small shift whose initial- and final-state parts nearly cancel can be off by a larger one. A member with unlike atoms of an element gives the sort that its note names. Unless the quantity names an element, that atom can be of another element from one member to the next, as the one that binds comes first. Outside metals each face has its own zero, its vacuum level, so a change of binding energy between faces includes that of their potentials, and spectra wouldn't show it as it stands. Members can differ in their site and coverage, and their own records have the known errors."], "members": [{"member": "SF6", "note": "1s of surface O bonded to O and 4 La; its own record has a doubt; its sort is unchecked against measurements. Its energy was slow to settle, as La₂O₃'s is without a hole too.", "r²SCAN": 3.03, "HSE06": 3.16, "PBEsol": 2.93}, {"member": "MoF6", "note": "1s of surface O bonded to Mo of the species; its own record has a doubt; its sort is unchecked against measurements. Its energy was slow to settle, as La₂O₃'s is without a hole too. Its values, but for PBEsol's, are from a second start, which stops sooner, with less transfer of electrons, and where a transfer is real the first may be the better.", "PBEsol": 3.3}]}]}